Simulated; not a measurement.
{"formula": "Gd2TiO5", "space_group": "P2_1/c", "property": "magnetic ground state among collinear orders", "method": {"name": "r²SCAN", "program": "dft", "known_error": "On compounds whose moments are Gd's in our tests, it told rightly whether a magnet has a net moment or is an antiferromagnet in 74 of 88, and gave a net moment to 14 of the 68 antiferromagnets. Its competing phases and elements may have used any of our builds. Put on one zero, their energies agreed within 0.13 meV per atom in nine of ten, but about one magnetic run in fifty ended in another state."}, "notes": ["The moments are spins alone, and a site's is that within a sphere whose radius is about 0.4 of its atom's shortest bond.", "A label such as Gd1 counts that element's sites, in the structure's order.", "In a wide-gap oxide of Ti, V, Nb, Ta, Mo or W, the gap in r²SCAN is typically 0 to 15% below the measured edge of absorption, by our tests."], "caution": "Some of these results are doubtful; see the notes after them.", "structure": {"cell": {"a": 9.495, "b": 7.067, "c": 6.915, "beta": 97.55}, "sites": [["Gd", "4e", 0.0316, 0.1194, 0.228], ["Gd", "4e", 0.349, 0.1442, -0.0283], ["Ti", "4e", 0.2992, 0.6027, -0.0266], ["O", "4e", 0.107, 0.6439, 0.9639], ["O", "4e", 0.1035, 0.1198, 0.9135], ["O", "4e", 0.2803, 0.0711, 0.2724], ["O", "4e", 0.3605, 0.0697, 0.6531], ["O", "4e", 0.4042, 0.6815, 0.4822]], "relaxed_in": "r²SCAN", "starting_structure": "a calculated one from the Materials Project"}, "values": {"magnetic_order": "antiferromagnetic", "kind_of_order_is_decided_in_this_method": false, "net_moment_μB_per_formula_unit": 0.0, "site_moments_μB": {"Gd1": [6.85, -6.85], "Gd2": [6.85, -6.85]}, "list_of_orders": [{"order": "the ground state's order (spins opposed in all of the Gd2–Gd2 pairs at 3.50 Å, all of the Gd1–Gd1 pairs at 3.56 Å and all of the Gd1–Gd2 pairs at 3.66 Å)", "energy_meV_per_magnetic_atom": -3.0}, {"order": "spins opposed in all of the Gd2–Gd2 pairs at 3.50 Å, all of the Gd1–Gd1 pairs at 3.56 Å and half of the Gd1–Gd2 pairs at 3.66 Å", "energy_meV_per_magnetic_atom": -2.8}, {"order": "spins opposed in half of the Gd2–Gd2 pairs at 3.50 Å, all of the Gd1–Gd1 pairs at 3.56 Å and 3/4 of the Gd1–Gd2 pairs at 3.66 Å", "energy_meV_per_magnetic_atom": -2.7}, {"order": "parallel spins", "energy_meV_per_magnetic_atom": 0}]}, "ground_state": {"method": "r²SCAN", "program": "dft", "energy_above_hull_meV_per_atom": 48}, "notes_on_the_results": {"notes": ["By their coarse meshes of k-points, the list's energies can be several meV off.", "The crystal's relaxation moved far from the starting structure.", "The crystal lies 48 meV per atom above another structure of this formula, one from the Materials Project in space group Pnma.", "The magnetic order is undecided, since the lowest states are too close to rank with confidence. One of them has a net moment of 3.5 μB per formula unit, and the values are for another. Spins are opposed in all of the Gd2–Gd2 pairs at 3.50 Å and in all of the Gd1–Gd1 pairs at 3.56 Å.", "This is the lowest state found from 52 collinear starts. The list's distances and energies, per Gd, are from rougher runs with fewer k-points, on the structure relaxed from parallel spins. With the full k-points, and relaxed only where that promised a gain, this state lies 3.0 meV per Gd below parallel spins. Relaxing this order promised next to no gain, so its structure is the one to which the parallel start relaxed. The list leaves out further states, from −2.7 up."]}}